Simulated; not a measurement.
{"formula": "Ba2B2O5", "space_group": "P-1", "property": "infrared spectrum", "method": {"name": "r²SCAN, from the harmonic vibrations at Γ and the Born charges", "program": "dft", "known_error": "In our tests of r²SCAN on 200 measured infrared and Raman lines of 41 crystals, half of the frequencies were within 1.6% and nine in ten within 7%, soft ones worst, but no intensity was compared with a measurement."}, "notes": ["By symmetry, the optical modes are 27Ag, seen in Raman spectra alone; and 24Au, seen in infrared spectra alone.", "Only a few kinds of bond are examined in naming a mode's motion, so it may also stretch others.", "The lines are at their harmonic, transverse frequencies. Stability away from Γ wasn't calculated. Intensities are areas, averaged over directions and for a mole of the formula as it's written. A relative one has the largest as 100, and is null where symmetry forbids the line. Only the main shares of the kinetic energy are given.", "The remaining notes are on the crystal's structure and ground state.", "The gap in r²SCAN is typically 20 to 30% too narrow, by our tests."], "values": {"infrared_active_lines": 24, "strongest_line_cm-1": 1346, "its_intensity_km_per_mol": 2713, "total_intensity_km_per_mol": 6940, "highest_polar_longitudinal_frequency_cm-1": 1470, "lines": [{"frequency_cm-1": 60, "symmetry": "Ag", "relative_intensity": null, "raman_active": true, "kinetic_energy": "Ba 57%, O 36%"}, {"frequency_cm-1": 64, "symmetry": "Au", "relative_intensity": 0, "raman_active": false, "kinetic_energy": "Ba 85%"}, {"frequency_cm-1": 77, "symmetry": "Au", "relative_intensity": 0, "raman_active": false, "kinetic_energy": "Ba 96%"}, {"frequency_cm-1": 80, "symmetry": "Ag", "relative_intensity": null, "raman_active": true, "kinetic_energy": "Ba 83%"}, {"frequency_cm-1": 84, "symmetry": "Ag", "relative_intensity": null, "raman_active": true, "kinetic_energy": "Ba 85%"}, {"frequency_cm-1": 85, "symmetry": "Ag", "relative_intensity": null, "raman_active": true, "kinetic_energy": "Ba 93%"}, {"frequency_cm-1": 90, "symmetry": "Ag", "relative_intensity": null, "raman_active": true, "kinetic_energy": "Ba 90%"}, {"frequency_cm-1": 117, "symmetry": "Ag", "relative_intensity": null, "raman_active": true, "kinetic_energy": "Ba 93%"}, {"frequency_cm-1": 127, "symmetry": "Au", "relative_intensity": 5, "raman_active": false, "kinetic_energy": "Ba 60%, O 33%"}, {"frequency_cm-1": 132, "symmetry": "Ag", "relative_intensity": null, "raman_active": true, "kinetic_energy": "O 65%, Ba 23%"}, {"frequency_cm-1": 132, "symmetry": "Au", "relative_intensity": 5, "raman_active": false, "kinetic_energy": "Ba 48%, O 45%"}, {"frequency_cm-1": 141, "symmetry": "Au", "relative_intensity": 8, "raman_active": false, "kinetic_energy": "O 70%, Ba 20%"}, {"frequency_cm-1": 146, "symmetry": "Ag", "relative_intensity": null, "raman_active": true, "kinetic_energy": "O 77%"}, {"frequency_cm-1": 149, "symmetry": "Au", "relative_intensity": 3, "raman_active": false, "kinetic_energy": "O 78%"}, {"frequency_cm-1": 152, "symmetry": "Ag", "relative_intensity": null, "raman_active": true, "kinetic_energy": "O 65%, Ba 24%"}, {"frequency_cm-1": 174, "symmetry": "Au", "relative_intensity": 9, "raman_active": false, "kinetic_energy": "O 74%, Ba 19%"}, {"frequency_cm-1": 188, "symmetry": "Ag", "relative_intensity": null, "raman_active": true, "kinetic_energy": "O 81%", "motion": "turns B₂O₅ groups"}, {"frequency_cm-1": 199, "symmetry": "Au", "relative_intensity": 4, "raman_active": false, "kinetic_energy": "O 80%"}, {"frequency_cm-1": 200, "symmetry": "Ag", "relative_intensity": null, "raman_active": true, "kinetic_energy": "O 87%"}, {"frequency_cm-1": 206, "symmetry": "Ag", "relative_intensity": null, "raman_active": true, "kinetic_energy": "O 85%"}, {"frequency_cm-1": 211, "symmetry": "Au", "relative_intensity": 5, "raman_active": false, "kinetic_energy": "O 84%"}, {"frequency_cm-1": 218, "symmetry": "Au", "relative_intensity": 3, "raman_active": false, "kinetic_energy": "O 85%"}, {"frequency_cm-1": 221, "symmetry": "Ag", "relative_intensity": null, "raman_active": true, "kinetic_energy": "O 88%", "motion": "bends B₂O₅ groups"}, {"frequency_cm-1": 225, "symmetry": "Ag", "relative_intensity": null, "raman_active": true, "kinetic_energy": "O 93%", "motion": "bends B₂O₅ groups"}, {"frequency_cm-1": 235, "symmetry": "Au", "relative_intensity": 1, "raman_active": false, "kinetic_energy": "O 94%", "motion": "bends B₂O₅ groups"}, {"frequency_cm-1": 242, "symmetry": "Au", "relative_intensity": 3, "raman_active": false, "kinetic_energy": "O 89%"}, {"frequency_cm-1": 264, "symmetry": "Ag", "relative_intensity": null, "raman_active": true, "kinetic_energy": "O 82%"}, {"frequency_cm-1": 417, "symmetry": "Au", "relative_intensity": 0, "raman_active": false, "kinetic_energy": "O 92%", "motion": "bends B₂O₅ groups"}, {"frequency_cm-1": 421, "symmetry": "Ag", "relative_intensity": null, "raman_active": true, "kinetic_energy": "O 93%", "motion": "bends B₂O₅ groups"}, {"frequency_cm-1": 440, "symmetry": "Ag", "relative_intensity": null, "raman_active": true, "kinetic_energy": "O 85%", "motion": "bends B₂O₅ groups"}, {"frequency_cm-1": 446, "symmetry": "Au", "relative_intensity": 0, "raman_active": false, "kinetic_energy": "O 82%, B 17%", "motion": "bends B₂O₅ groups"}, {"frequency_cm-1": 610, "symmetry": "Au", "relative_intensity": 8, "raman_active": false, "kinetic_energy": "O 80%, B 20%", "motion": "bends B₂O₅ groups"}, {"frequency_cm-1": 611, "symmetry": "Ag", "relative_intensity": null, "raman_active": true, "kinetic_energy": "O 82%, B 18%", "motion": "bends B₂O₅ groups"}, {"frequency_cm-1": 639, "symmetry": "Ag", "relative_intensity": null, "raman_active": true, "kinetic_energy": "O 91%", "motion": "bends B₂O₅ groups"}, {"frequency_cm-1": 640, "symmetry": "Au", "relative_intensity": 0, "raman_active": false, "kinetic_energy": "O 90%", "motion": "bends B₂O₅ groups"}, {"frequency_cm-1": 730, "symmetry": "Au", "relative_intensity": 8, "raman_active": false, "kinetic_energy": "B 78%, O 22%", "motion": "bends B₂O₅ groups"}, {"frequency_cm-1": 731, "symmetry": "Ag", "relative_intensity": null, "raman_active": true, "kinetic_energy": "B 77%, O 23%", "motion": "bends B₂O₅ groups"}, {"frequency_cm-1": 744, "symmetry": "Au", "relative_intensity": 0, "raman_active": false, "kinetic_energy": "B 85%, O 15%", "motion": "bends B₂O₅ groups"}, {"frequency_cm-1": 744, "symmetry": "Ag", "relative_intensity": null, "raman_active": true, "kinetic_energy": "B 85%, O 15%", "motion": "bends B₂O₅ groups"}, {"frequency_cm-1": 782, "symmetry": "Au", "relative_intensity": 0, "raman_active": false, "kinetic_energy": "O 79%, B 20%", "motion": "stretches B–O symmetrically"}, {"frequency_cm-1": 784, "symmetry": "Ag", "relative_intensity": null, "raman_active": true, "kinetic_energy": "O 80%, B 20%", "motion": "stretches B–O symmetrically"}, {"frequency_cm-1": 999, "symmetry": "Ag", "relative_intensity": null, "raman_active": true, "kinetic_energy": "O 97%", "motion": "stretches B–O"}, {"frequency_cm-1": 1001, "symmetry": "Au", "relative_intensity": 2, "raman_active": false, "kinetic_energy": "O 98%", "motion": "stretches B–O"}, {"frequency_cm-1": 1118, "symmetry": "Ag", "relative_intensity": null, "raman_active": true, "kinetic_energy": "B 60%, O 40%", "motion": "stretches B–O"}, {"frequency_cm-1": 1119, "symmetry": "Au", "relative_intensity": 79, "raman_active": false, "kinetic_energy": "B 59%, O 41%", "motion": "stretches B–O"}, {"frequency_cm-1": 1220, "symmetry": "Au", "relative_intensity": 1, "raman_active": false, "kinetic_energy": "B 66%, O 34%", "motion": "stretches B–O symmetrically"}, {"frequency_cm-1": 1222, "symmetry": "Ag", "relative_intensity": null, "raman_active": true, "kinetic_energy": "B 66%, O 33%", "motion": "stretches B–O symmetrically"}, {"frequency_cm-1": 1335, "symmetry": "Ag", "relative_intensity": null, "raman_active": true, "kinetic_energy": "B 74%, O 26%", "motion": "stretches B–O antisymmetrically"}, {"frequency_cm-1": 1346, "symmetry": "Au", "relative_intensity": 100, "raman_active": false, "kinetic_energy": "B 76%, O 24%", "motion": "stretches B–O antisymmetrically"}, {"frequency_cm-1": 1381, "symmetry": "Au", "relative_intensity": 10, "raman_active": false, "kinetic_energy": "B 72%, O 28%", "motion": "stretches B–O antisymmetrically"}, {"frequency_cm-1": 1426, "symmetry": "Ag", "relative_intensity": null, "raman_active": true, "kinetic_energy": "B 73%, O 27%", "motion": "stretches B–O antisymmetrically"}]}, "structure": {"cell": {"a": 4.341, "b": 6.446, "c": 10.413, "alpha": 77.23, "beta": 88.77, "gamma": 86.83}, "sites": [["Ba", "2i", 0.2163, 0.1831, 0.0754], ["Ba", "2i", 0.2611, 0.7221, 0.5905], ["B", "2i", 0.3088, 0.6259, 0.2064], ["B", "2i", 0.3343, 0.1422, 0.6822], ["O", "2i", 0.1973, 0.4285, 0.2444], ["O", "2i", 0.2271, 0.1572, 0.5583], ["O", "2i", 0.285, 0.9764, 0.7841], ["O", "2i", 0.2873, 0.7509, 0.0836], ["O", "2i", 0.4715, 0.6894, 0.3088]], "relaxed_in": "r²SCAN", "starting_structure": "a calculated one from the Materials Project"}, "ground_state": {"method": "r²SCAN", "program": "dft", "energy_above_hull_meV_per_atom": 9, "magnetic_order": "none"}, "notes_on_the_results": {"notes": ["The Born charges, as means over directions and each element's atoms, are 2.65 for Ba, 2.06 for B and −1.88 for O. A line's dipole needn't follow from the mean Born charges, since their principal values run from 0.44 to 3.14 for B and from −3.06 to −0.75 for O."]}, "run_times": {"this_property": ["r²SCAN DFPT Γ-point phonons, permittivity and Born charges with their ground state (18 atoms, 36 k-points, further k-points of its own for the field's response): 26 s on 16 vCPUs (AMD EPYC)."]}}